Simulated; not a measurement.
{"material": "amorphous SiO₂/largely crystalline HfO₂ with an oxide layer of 50% Al and 50% Ti, at 3.6×10¹⁴ cations/cm²", "family": "thinner and thicker dipole layers between amorphous silica and largely crystalline hafnia", "design": {"dopant": "Al", "codopant": "Ti", "share": 50, "cations": 4}, "added_cations_1e14_per_cm2": {"Al": 1.81, "Ti": 1.81}, "method": "Learned potentials made this structure. NEP89 quenched the two films, and PET-MAD relaxed them, and then, with every mass set to 25 u, melted the middle of the stack at 5000 K, held it at 3200 K for 4.5 ps, cooled it to 1400 K in 9 ps and then to 100 K, and relaxed it. r²SCAN at 500 eV (PAW, Γ point, dipole correction) then relaxed it for up to 12 steps, towards 0.12 eV/Å. Atoms tagged 0 stayed where the potentials put them, and those tagged 2 moved as one body. The undoped stacks' and crystalline oxides' values were calculated beforehand in the DFT code, with the same PAW files. A threshold shift is the vacuum step of a blank, which is the same stack with a layer of HfO₂, less this stack's. The blank's layer has as many cations as this one. What HSE06 adds to the blank is taken from a blank with eight. No cell was tested for whether bonds still join the silica to the hafnia.", "check_against_measurements": "At this dose the method failed its check. With La, Al and Y, mean shifts from the blank were 0.165 V off, where predicting no shift gives 0.166, though the three came out in the measured order. From the stack with no layer, which wasn't the check's zero, they were 0.05 V off. The measured values were interpolated or scaled from other doses, and the other elements and quantities are unchecked at this one. Measured with Al alone, in other stacks: +40 mV for each 10¹⁴/cm² (Suarez-Segovia et al., IEEE Electron Device Letters), and +0.12 V for 0.56 nm of its oxide (Zheng et al., IEEE Transactions on Electron Devices, 2022). Measured with Ti alone, in other stacks: about +0.25 V for 1 nm of its oxide (Maeng et al., Applied Physics Letters 96, 082905, 2010).", "limits": "There is no silicon channel, gate metal or fixed charge, and the layer was put at the interface by hand. The potentials have no explicit long-range electrostatics. PET-MAD's energies favour large dipoles more than r²SCAN's do, so it probably exaggerates differences between layers. The slab's free faces can set its gap. The melt's height is fixed by an assumed volume for each oxide, which the added thickness mostly repeats.", "note": "This is one small glass. Its step scatters from glass to glass by 0.6 to 1.2 V, depending on the layer, so only the mean of many is a prediction. A state's shares are as the DFT code divides it among the atoms, and another division would give other shares.", "zero_of_the_shifts": "The blank only adds HfO₂ to HfO₂, which should shift nothing, yet its vacuum step lies 0.21 ± 0.05 V from that of the stack with no layer, for an unknown cause. So the zero of these shifts is unsure by about that much, and those from the blank were mostly more negative than the measured ones.", "threshold_shift_of_all_cells_V": {"mean": 0.027, "standard_error": 0.071, "cells": 127, "mean_from_the_stack_with_no_layer": 0.244}, "r2SCAN": {"vacuum_step_hafnia_less_silica_eV": -2.39, "slab_gap_eV": 3.04, "highest_filled_state_shares": {"O": 0.95, "Si": 0.02, "Hf": 0.03, "Ti": 0.0, "Al": 0.0}, "lowest_empty_state_shares": {"O": 0.2, "Si": 0.01, "Hf": 0.04, "Ti": 0.75, "Al": 0.0}, "threshold_shift_V": 1.877, "largest_force_left_eV_per_angstrom": 0.072, "dopants": {"Al": {"effective_coordination_number": 3.79, "oxygen_bond_angstrom": 1.758, "share_of_its_oxygens_on_Si": 0.38, "share_of_its_oxygens_on_Hf": 0.62}, "Ti": {"effective_coordination_number": 4.39, "oxygen_bond_angstrom": 1.895, "share_of_its_oxygens_on_Si": 0.36, "share_of_its_oxygens_on_Hf": 0.91}}, "Si_O_Si_bridges": 43, "oxygens_on_one_Si": 11, "O_O_bonds": 0}, "structure_from_the_learned_potentials": {"cell_angstrom": [10.5, 10.5, 28.0], "elements": "O O O Si O O Si O O Si Si Si O O Si Si O Si O Si O Si Si Si O O Si O Si O O O Si Si O O Si O O Si O O Si O O O O O O O O O O Si O Si Si O O Si O O O O O O O O Si O O O O Hf Hf O O O O O O O O Hf Hf O O Hf O O O Hf O O O O Hf Hf O O O O Hf O Hf O O O Hf O Hf Hf O O O O O Hf Hf Hf O O O Hf Hf O O Hf O Hf O O O Hf O Hf O O O O Hf O Hf O O O O Ti Al O O O Al O Ti", "tags": "01101111001111000100001000001101110101111011110100001100111001111000101021211221222121121211111111222211122221221211122112212211122222112112221111111111111", "positions_angstrom": [[9.99, 1.163, 5.508], [7.341, 0.994, 10.915], [3.635, 6.278, 13.585], [6.334, 0.602, 7.298], [0.001, 8.354, 9.467], [9.452, 5.162, 13.855], [3.076, 3.692, 15.278], [1.511, 9.318, 11.69], [8.33, 4.993, 8.0], [7.31, 4.896, 9.264], [0.326, 1.801, 9.447], [3.598, 7.717, 9.332], [9.006, 6.658, 11.665], [1.646, 2.465, 10.085], [10.016, 8.405, 7.888], [2.273, 7.023, 7.118], [2.165, 5.665, 6.22], [9.796, 6.574, 13.088], [5.89, 4.426, 8.584], [10.462, 2.546, 6.297], [2.137, 4.033, 8.289], [7.879, 7.685, 6.074], [6.441, 2.932, 13.393], [8.198, 4.75, 6.383], [9.816, 9.944, 7.387], [5.176, 10.099, 6.746], [4.969, 8.501, 6.968], [7.59, 0.715, 6.279], [8.145, 2.387, 11.057], [7.916, 8.846, 10.501], [8.616, 7.689, 7.512], [7.853, 2.709, 12.617], [3.77, 1.834, 13.616], [1.171, 9.333, 10.086], [2.608, 6.528, 8.643], [7.151, 6.329, 9.955], [9.007, 10.452, 6.062], [5.212, 1.881, 12.919], [5.884, 4.42, 13.197], [6.93, 10.114, 10.222], [4.03, 8.935, 12.799], [3.49, 7.952, 6.523], [7.661, 7.345, 11.109], [9.778, 9.359, 16.131], [0.664, 0.249, 9.575], [9.624, 2.13, 10.484], [8.546, 9.016, 5.311], [2.376, 3.492, 16.841], [6.987, 0.029, 8.662], [0.841, 7.789, 7.167], [8.214, 6.169, 5.54], [1.482, 3.083, 5.936], [1.142, 4.933, 10.823], [5.028, 8.358, 11.687], [6.249, 7.796, 6.23], [5.566, 3.624, 7.185], [2.14, 4.003, 9.912], [6.372, 7.553, 12.139], [2.606, 9.0, 9.383], [2.477, 4.132, 6.704], [10.492, 2.224, 7.88], [4.403, 4.544, 15.603], [5.484, 9.648, 10.799], [4.098, 7.311, 10.805], [7.653, 3.7, 10.266], [5.664, 2.043, 7.498], [4.088, 3.887, 6.557], [4.992, 8.235, 8.556], [2.532, 9.549, 12.956], [6.736, 4.058, 6.136], [3.463, 4.28, 10.834], [9.41, 3.754, 5.953], [3.458, 0.46, 20.676], [3.335, 0.574, 18.453], [2.046, 5.717, 21.16], [9.647, 4.75, 17.24], [3.838, 2.08, 15.276], [8.666, 2.218, 22.64], [8.668, 9.214, 22.641], [0.278, 2.718, 15.63], [0.93, 0.467, 20.875], [6.182, 3.968, 20.876], [0.609, 9.218, 22.687], [10.457, 4.772, 15.464], [9.962, 0.466, 22.267], [9.922, 2.175, 18.2], [4.601, 2.368, 18.251], [2.047, 9.217, 21.161], [4.692, 5.46, 18.26], [8.667, 5.718, 22.642], [0.976, 6.55, 12.981], [8.477, 3.892, 18.53], [7.531, 2.172, 19.153], [7.38, 0.727, 17.09], [7.731, 5.818, 18.986], [4.816, 0.098, 17.169], [6.366, 6.005, 17.18], [5.969, 2.12, 16.696], [8.71, 7.461, 20.683], [3.416, 9.214, 22.634], [8.71, 0.462, 20.684], [0.608, 2.218, 22.688], [0.888, 8.858, 17.077], [6.874, 3.93, 17.269], [3.449, 7.244, 18.426], [6.182, 0.469, 20.875], [3.457, 3.964, 20.677], [0.929, 3.967, 20.872], [4.71, 7.467, 22.262], [1.753, 0.454, 17.098], [7.298, 9.218, 21.168], [2.045, 2.218, 21.16], [10.122, 9.557, 18.693], [5.856, 2.217, 22.689], [7.52, 9.279, 18.954], [6.971, 9.249, 15.264], [2.593, 9.153, 18.883], [4.709, 0.466, 22.261], [9.962, 3.966, 22.266], [3.406, 3.971, 18.582], [2.137, 2.22, 19.021], [0.932, 7.466, 20.874], [6.183, 7.468, 20.877], [2.441, 5.065, 12.381], [4.71, 3.966, 22.261], [5.857, 5.716, 22.689], [1.915, 4.876, 14.846], [8.743, 0.535, 18.587], [9.165, 7.803, 13.885], [7.297, 2.218, 21.167], [3.415, 2.215, 22.631], [3.417, 5.718, 22.632], [0.61, 5.716, 22.687], [9.962, 7.466, 22.266], [2.953, 3.292, 13.492], [9.026, 7.678, 18.634], [3.459, 7.462, 20.676], [0.301, 7.262, 18.094], [0.486, 6.815, 15.595], [8.707, 3.965, 20.684], [7.297, 5.718, 21.169], [5.856, 9.219, 22.688], [6.392, 9.349, 17.068], [7.937, 7.515, 16.925], [2.789, 0.642, 13.191], [1.937, 8.83, 14.288], [6.66, 2.508, 14.936], [2.053, 7.036, 14.779], [5.133, 5.536, 14.28], [6.194, 6.397, 15.321], [5.322, 7.779, 17.813], [2.294, 5.666, 19.062], [8.514, 8.44, 15.316], [2.692, 7.595, 16.59], [0.96, 2.148, 17.146]]}, "structure_after_r2SCAN": {"cell_angstrom": [10.5, 10.5, 28.0], "elements": "O O O Si O O Si O O Si Si Si O O Si Si O Si O Si O Si Si Si O O Si O Si O O O Si Si O O Si O O Si O O Si O O O O O O O O O O Si O Si Si O O Si O O O O O O O O Si O O O O Hf Hf O O O O O O O O Hf Hf O O Hf O O O Hf O O O O Hf Hf O O O O Hf O Hf O O O Hf O Hf Hf O O O O O Hf Hf Hf O O O Hf Hf O O Hf O Hf O O O Hf O Hf O O O O Hf O Hf O O O O Ti Al O O O Al O Ti", "tags": "01101111001111000100001000001101110101111011110100001100111001111000101021211221222121121211111111222211122221221211122112212211122222112112221111111111111", "positions_angstrom": [[9.99, 1.163, 5.508], [7.317, 1.001, 10.943], [3.612, 6.409, 13.564], [6.334, 0.602, 7.298], [-0.005, 8.38, 9.47], [9.38, 5.32, 13.847], [3.034, 3.82, 15.197], [1.516, 9.385, 11.65], [8.33, 4.993, 8.0], [7.31, 4.896, 9.264], [0.314, 1.824, 9.446], [3.589, 7.731, 9.315], [8.971, 6.715, 11.629], [1.602, 2.518, 10.119], [10.016, 8.405, 7.888], [2.273, 7.023, 7.118], [2.165, 5.665, 6.22], [9.754, 6.708, 13.047], [5.89, 4.426, 8.584], [10.462, 2.546, 6.297], [2.137, 4.033, 8.289], [7.879, 7.685, 6.074], [6.412, 3.042, 13.352], [8.198, 4.75, 6.383], [9.816, 9.944, 7.387], [5.176, 10.099, 6.746], [4.969, 8.501, 6.968], [7.59, 0.715, 6.279], [8.129, 2.391, 11.057], [7.88, 8.863, 10.485], [8.616, 7.689, 7.512], [7.829, 2.762, 12.61], [3.731, 1.956, 13.568], [1.175, 9.366, 10.045], [2.608, 6.528, 8.643], [7.107, 6.328, 9.952], [9.007, 10.452, 6.062], [5.18, 2.002, 12.888], [5.881, 4.541, 13.149], [6.907, 10.138, 10.217], [4.01, 9.034, 12.781], [3.49, 7.952, 6.523], [7.608, 7.369, 11.082], [9.768, 9.537, 15.996], [0.694, 0.282, 9.534], [9.605, 2.106, 10.489], [8.546, 9.016, 5.311], [2.317, 3.678, 16.764], [6.987, 0.029, 8.662], [0.841, 7.789, 7.167], [8.214, 6.169, 5.54], [1.482, 3.083, 5.936], [1.11, 5.002, 10.794], [4.989, 8.412, 11.672], [6.249, 7.796, 6.23], [5.566, 3.624, 7.185], [2.105, 4.043, 9.903], [6.323, 7.59, 12.122], [2.603, 9.017, 9.343], [2.477, 4.132, 6.704], [10.492, 2.224, 7.88], [4.377, 4.646, 15.53], [5.448, 9.682, 10.77], [4.038, 7.355, 10.82], [7.66, 3.703, 10.259], [5.664, 2.043, 7.498], [4.088, 3.887, 6.557], [4.992, 8.235, 8.556], [2.517, 9.666, 12.902], [6.736, 4.058, 6.136], [3.434, 4.35, 10.814], [9.41, 3.754, 5.953], [3.414, 0.71, 20.608], [3.288, 0.817, 18.39], [2.002, 5.967, 21.093], [9.652, 4.929, 17.195], [3.767, 2.206, 15.229], [8.622, 2.468, 22.572], [8.624, 9.464, 22.574], [0.234, 2.864, 15.564], [0.886, 0.718, 20.808], [6.138, 4.219, 20.808], [0.564, 9.468, 22.62], [10.439, 4.938, 15.407], [9.918, 0.717, 22.2], [9.866, 2.398, 18.167], [4.539, 2.623, 18.217], [2.002, 9.467, 21.093], [4.618, 5.692, 18.149], [8.623, 5.969, 22.575], [0.935, 6.684, 12.94], [8.44, 4.124, 18.468], [7.452, 2.416, 19.078], [7.352, 0.939, 17.02], [7.696, 6.059, 18.917], [4.789, 0.344, 17.15], [6.327, 6.233, 17.127], [5.929, 2.348, 16.681], [8.666, 7.712, 20.615], [3.372, 9.465, 22.566], [8.666, 0.713, 20.617], [0.564, 2.468, 22.621], [0.852, 9.094, 16.987], [6.848, 4.17, 17.21], [3.412, 7.492, 18.357], [6.138, 0.72, 20.807], [3.413, 4.214, 20.61], [0.885, 4.217, 20.805], [4.666, 7.717, 22.194], [1.709, 0.669, 17.045], [7.254, 9.468, 21.1], [2.001, 2.468, 21.092], [10.062, 9.81, 18.572], [5.812, 2.468, 22.621], [7.466, 9.516, 18.893], [6.919, 9.458, 15.176], [2.556, 9.402, 18.839], [4.665, 0.716, 22.193], [9.918, 4.217, 22.199], [3.327, 4.219, 18.502], [2.078, 2.46, 18.966], [0.887, 7.716, 20.807], [6.139, 7.719, 20.809], [2.431, 5.199, 12.313], [4.666, 4.217, 22.194], [5.812, 5.967, 22.622], [1.878, 4.998, 14.752], [8.676, 0.776, 18.531], [9.121, 7.954, 13.814], [7.252, 2.468, 21.099], [3.371, 2.465, 22.563], [3.373, 5.968, 22.564], [0.566, 5.966, 22.619], [9.918, 7.716, 22.199], [2.922, 3.412, 13.426], [8.975, 7.926, 18.558], [3.415, 7.713, 20.608], [0.247, 7.511, 18.02], [0.484, 6.941, 15.54], [8.663, 4.216, 20.617], [7.253, 5.968, 21.101], [5.812, 9.47, 22.621], [6.353, 9.574, 16.982], [7.894, 7.757, 16.845], [2.763, 0.76, 13.129], [1.9, 8.979, 14.244], [6.605, 2.659, 14.911], [2.033, 7.186, 14.706], [5.119, 5.656, 14.226], [6.15, 6.556, 15.265], [5.285, 8.012, 17.746], [2.241, 5.914, 18.998], [8.466, 8.651, 15.214], [2.642, 7.824, 16.546], [0.895, 2.352, 17.094]]}, "run_times": ["melt and quench of 2 cells with the learned potential PET-MAD, 64 runs (155 atoms): 1,878 to 4,129 s each on 4 vCPUs (AMD EPYC, Intel Xeon).", "r²SCAN relaxation, 128 runs (155 atoms): 105 to 705 s each on 16 vCPUs (AMD EPYC, Intel Xeon).", "HSE06 single point, 4 runs (155 atoms): 358 to 824 s each on 16 vCPUs (AMD EPYC, Intel Xeon)."]}